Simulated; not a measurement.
{"formula": "KCl", "space_group": "Fm-3m", "property": "the optical frequencies, with the atoms that move in each", "method": {"name": "lattice dynamics at Γ, starting from the crystal as relaxed in revPBE", "program": "our DFT code", "run_in": "revPBE", "as_run": ["Our DFT code calculated the vibrations at Γ by perturbation theory in revPBE, for the relaxed crystal."], "in_general": "The harmonic frequencies at the zone centre of the primitive cell are calculated in the ground state's own method and magnetic order, for a metal or an insulator. They leave out the longitudinal shift, anharmonicity and the rest of the zone, so they can't show that a crystal is stable. Against 15 or more crystals' measurements, r²SCAN's and HSE06's highest frequency was typically 2 or 3% off, more if soft. Our DFT code gives the force constants, or VASP the forces on displaced atoms, from which our own scripts take them. The scripts impose the crystal's symmetry and the acoustic sum rule, and find the modes."}, "notes": ["Our DFT code calculated the vibrations at Γ by perturbation theory in revPBE, for the relaxed crystal."], "structure": {"cell": {"a": 6.552}, "sites": [["K", "4a", 0, 0, 0], ["Cl", "4b", 0.5, 0.5, 0.5]], "relaxed_in": "revPBE", "starting_structure": "a measured one from the Crystallography Open Database"}, "values": {"lowest_optical_vibration_at_Γ_in_cm⁻¹": 106, "highest_vibration_at_Γ_without_the_longitudinal_shift_in_cm⁻¹": 106}, "notes_on_the_results": {"notes": ["Optical vibrations at Γ in cm⁻¹: 106 (×3). Its kinetic energy is 52% Cl and 48% K. In a polar crystal these are the transverse frequencies.", "Each element's frequency in cm⁻¹, if one of its atoms moved in every primitive cell, all in step, with the other atoms held, as a root mean square over sites and directions: K 73 and Cl 77. The root mean square of all the frequencies at Γ, with the three acoustic ones as zero, is 75 cm⁻¹."]}, "run_times": {"this_calculation": ["Our DFT code, revPBE DFPT Γ-point phonons with their ground state (2 atoms, 5×5×5 k-mesh): 6 s on 4 vCPUs (Intel Xeon)."]}}